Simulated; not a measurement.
{"series": "Added H atoms in amorphous InGaZnO₄", "what_changes": "the site", "about": "These values are gathered from the members' own records, and the series may have further members that aren't given here. A pair of members is compared in the methods that have both. The methods disagree on it if two put it in opposite orders, each by more than any stated margin, and it's otherwise too close to tell if one is within that margin. Signs are counted likewise. A percentage is null where the mean size is within the margin. Agreement between methods doesn't show that they're right.", "quantities": [{"quantity": "the level (+1/−1) from the conduction edge, in eV"}, {"quantity": "the level (+1/−1) from the conduction edge once each charge has made the most downhill of its lowest few hops, if any, in eV"}, {"quantity": "the formation energy at charge +1, in eV"}, {"quantity": "the formation energy at charge −1, in eV"}, {"quantity": "the level (+1/−1) from the conduction edge with H⁻ alone at −1, in eV"}, {"quantity": "the formation energy at charge −1 with H⁻ alone, in eV"}, {"quantity": "the energy at charge −1 of the hydroxyl beside trapped electrons, over H⁻'s, in eV"}, {"quantity": "the barrier of the lowest hop found at charge +1 (the proton moves to another O), in eV", "methods_and_checks": ["Plane-wave PAW DFT, in periodic amorphous cells of about 72 metal atoms that a learned potential quenched and r²SCAN relaxed. r²SCAN found the structures, and the hybrids are single points there. DD-PBE0 has 1/ε∞ of exact exchange, and HISS is a double range-separated hybrid. \"HSE06, relaxed\" is no single point, but has each structure converged again in HSE06. At each charge DFT relaxed starting structures about the site, and for a full shell that stayed there a learned potential proposed more. The lowest form at the site was taken, which needn't be the lowest in the cell. Where hops were searched, it then settled, step by step, into any lower minimum that it reaches with its electrons kept, either over less than 0.2 eV or, if that minimum is no hop away, by a way no higher than its lowest hop. Values are for the settled form unless they say otherwise. H was searched throughout one sphere, of radius 3.5 Å about an O, so its forms lie at different places. At +1 it's a hydroxyl. At −1 it was searched as H⁻ on metal, and separately as a hydroxyl beside two electrons that metals trap within 4.2 Å of the H, and a level takes the lower of those in each method unless it says otherwise. That second search mostly began by drawing two metals together as the O between them made way. It had no learned potential, hops or settling, so how fast its form arises is unknown, and charge 0 wasn't started from it. A hop moves an O or H by over 1.5 Å to another site, or changes what an H is bonded to. It keeps any trapped electrons at every minimum and saddle on its way, and in r²SCAN has a barrier back of at least 0.15 eV. Its barrier is r²SCAN's highest saddle over the start, with no zero-point energy or correction for images. Where it has several, those within 0.1 eV of that one were tested too, and some lower ones, as where its prefactor is large. Its rate adds the waiting time over any of them that lengthens the wait by a quarter or more in some method. An untested one may still be the slowest. A rate is along that one way, and counts no time in any minimum but the start. A hop's end may fall further. A single hop may be undone, so these aren't the activation energies of diffusion. A hop is a site's lowest of its sort in r²SCAN, even where the defect would sooner ionise. A site has no value where none of that sort was converged, and may have none where its search suggests a lower one, so those that have one needn't be typical. Nor has it one in a method in which the hop is shallow, with a filled level at its start or a counted saddle over the conduction edge or within 0.3 eV of it. Against the RPA at the same structures, 36 barriers of defects with H were on average 12% lower in r²SCAN, and 7 to 8% in HSE06 and DD-PBE0, while HISS's scattered by 12%. For 24 of bare vacancies, the root mean square difference was 5% in HSE06 and DD-PBE0, 10% in r²SCAN and 14% in HISS. Converged again in cells eight times as large, in r²SCAN at the lower cutoff, 61 barriers moved by 0.10 eV (root mean square; 12% of their mean), and most where the defect rearranges the film widely. Nine more had saddles whose filled level lay over r²SCAN's conduction edge or within 0.3 eV of it, and at least four of those ionised. Even with their electrons kept at the defect, the nine fell by 25% on average (17% in HSE06 at those structures), and two by over 75%. We found no measurement of single hops in a film, or of H⁻'s, so only H⁺'s long-range diffusion was tested. For H⁺ in crystalline In₂O₃, HSE06's diffusivity at 450 °C was 6 times the measured one, within our bar of 30 times, but its activation energy was 44% (0.21 eV) too high, which misses our bar of 25%. In amorphous InGaZnO₄, HSE06's diffusivity (a geometric mean of eight cells) was off from four measured ones by a factor of 12 (from the logarithms' root mean square), within the bar of 30, being about 12 times too low at 100 °C and 19 times too high at 400. Its activation energy was 54% (0.44 eV) over the slope through those four, which misses the bar of 25%, and the other methods' were 46 to 68% over. The search was widened after the first comparison, in which HSE06 had a factor of 14 and 61%. The four are from one study, by way of a later paper's figure, of films rich in H whose ratio we took to be 1:1:1, and don't lie on one line: deuterium's slope up to 200 °C is 0.89 eV, and H's from 300 °C is 1.29. In crystalline ZnO, where we set no bar as measured slopes disagree, HSE06's diffusivity at 300 °C was about 85 times two measured ones, which traps may lower. Models of films' anneals and transistors' drift that were built on like calculations have missed their tests against measurements."], "members": [{"member": "cell 1, site 119", "note": "Its own metals are InZn.", "HSE06": 0.81, "DD-PBE0": 0.84, "HSE06, relaxed": 0.82}, {"member": "cell 1, site 157", "note": "Its own metals are Zn3.", "r²SCAN": 0.53, "DD-PBE0": 0.58, "HISS": 0.68, "HSE06, relaxed": 0.57}, {"member": "cell 1, site 162", "note": "Its own metals are In2Ga. Its defect led to a lower form of the cell.", "r²SCAN": 0.57, "HSE06": 0.47, "DD-PBE0": 0.45, "HISS": 0.37, "HSE06, relaxed": 0.46}, {"member": "cell 1, site 77", "note": "Its own metals are In2Zn.", "r²SCAN": 0.44, "HSE06": 0.47, "HISS": 0.55}, {"member": "cell 1, site 94", "note": "Its own metals are InGa.", "r²SCAN": 0.37, "HISS": 0.86, "HSE06, relaxed": 0.57}, {"member": "cell 1, site 97", "note": "Its own metals are Ga2Zn.", "r²SCAN": 0.54, "HSE06": 0.53, "DD-PBE0": 0.55, "HISS": 0.6, "HSE06, relaxed": 0.53}, {"member": "cell 1, site 98", "note": "Its own metals are In2.", "r²SCAN": 0.76, "HSE06": 0.64, "DD-PBE0": 0.62, "HISS": 0.52, "HSE06, relaxed": 0.63}, {"member": "cell 2, site 100", "note": "Its own metals are InZn.", "HSE06": 0.9, "HISS": 0.98, "HSE06, relaxed": 0.88}, {"member": "cell 2, site 132", "note": "Its own metals are InGaZn.", "DD-PBE0": 0.82, "HISS": 0.78}, {"member": "cell 2, site 134", "note": "Its own metals are In2Ga.", "r²SCAN": 0.5, "HSE06": 0.54, "HISS": 0.64, "HSE06, relaxed": 0.53}, {"member": "cell 2, site 136", "note": "Its own metals are Ga2.", "r²SCAN": 0.54, "HSE06": 0.57, "DD-PBE0": 0.57, "HSE06, relaxed": 0.57}, {"member": "cell 2, site 148", "note": "Its own metals are InGa.", "r²SCAN": 0.5, "HSE06": 0.53, "DD-PBE0": 0.55, "HISS": 0.63, "HSE06, relaxed": 0.53}, {"member": "cell 2, site 164", "note": "Its own metals are InZn.", "r²SCAN": 0.69, "HSE06": 0.74, "DD-PBE0": 0.76, "HISS": 0.85, "HSE06, relaxed": 0.72}, {"member": "cell 2, site 83", "note": "Its own metals are InZn.", "r²SCAN": 0.67, "HSE06": 0.76, "DD-PBE0": 0.77}, {"member": "cell 2, site 89", "note": "Its own metals are InZn2.", "r²SCAN": 0.38, "HSE06": 0.39, "DD-PBE0": 0.41, "HISS": 0.52, "HSE06, relaxed": 0.37}, {"member": "cell 3, site 110", "note": "Its own metals are InGa.", "r²SCAN": 1.1, "HSE06": 1.15, "DD-PBE0": 1.18, "HSE06, relaxed": 1.16}, {"member": "cell 3, site 113", "note": "Its own metals are InGa.", "r²SCAN": 0.48, "HSE06": 0.53, "DD-PBE0": 0.54, "HSE06, relaxed": 0.54}, {"member": "cell 3, site 119", "note": "Its own metals are GaZn2.", "r²SCAN": 0.8, "DD-PBE0": 0.84, "HISS": 0.85}, {"member": "cell 3, site 145", "note": "Its own metals are Ga2.", "HSE06": 0.53, "DD-PBE0": 0.55, "HISS": 0.64, "HSE06, relaxed": 0.53}, {"member": "cell 3, site 151", "note": "Its own metals are In2Ga.", "r²SCAN": 0.53, "HSE06": 0.6, "DD-PBE0": 0.63, "HISS": 0.72, "HSE06, relaxed": 0.6}, {"member": "cell 3, site 72", "note": "Its own metals are GaZn2.", "r²SCAN": 0.79, "HSE06": 0.82, "DD-PBE0": 0.84, "HISS": 0.91, "HSE06, relaxed": 0.82}, {"member": "cell 3, site 99", "note": "Its own metals are InZn2.", "r²SCAN": 0.84, "DD-PBE0": 0.98, "HISS": 1.1}, {"member": "cell 4, site 102", "note": "Its own metals are In2Zn.", "r²SCAN": 0.77, "HSE06": 0.82, "DD-PBE0": 0.85, "HISS": 0.98, "HSE06, relaxed": 0.82}, {"member": "cell 4, site 106", "note": "Its own metals are InZn2.", "r²SCAN": 0.64, "HSE06": 0.67, "DD-PBE0": 0.7, "HISS": 0.78, "HSE06, relaxed": 0.67}, {"member": "cell 4, site 122", "note": "Its own metals are InZn2.", "r²SCAN": 0.34, "HSE06": 0.36, "DD-PBE0": 0.37, "HISS": 0.44, "HSE06, relaxed": 0.36}, {"member": "cell 4, site 130", "note": "Its own metals are GaZn2.", "r²SCAN": 1.2, "HSE06": 1.33, "DD-PBE0": 1.37, "HISS": 1.47, "HSE06, relaxed": 1.32}, {"member": "cell 4, site 136", "note": "Its own metals are In3.", "r²SCAN": 0.64, "HSE06": 0.72, "DD-PBE0": 0.76, "HISS": 0.94, "HSE06, relaxed": 0.72}, {"member": "cell 4, site 162", "note": "Its own metals are In2Ga.", "HSE06": 0.82, "DD-PBE0": 0.82, "HISS": 0.82, "HSE06, relaxed": 0.82}, {"member": "cell 4, site 73", "note": "Its own metals are In2Ga.", "r²SCAN": 0.41, "HSE06": 0.45, "DD-PBE0": 0.48, "HSE06, relaxed": 0.44}, {"member": "cell 4, site 92", "note": "Its own metals are In3.", "r²SCAN": 0.55, "HSE06": 0.51, "DD-PBE0": 0.52, "HSE06, relaxed": 0.51}, {"member": "cell 5, site 102", "note": "Its own metals are InGa.", "r²SCAN": 0.25, "DD-PBE0": 0.27, "HISS": 0.3}, {"member": "cell 5, site 152", "note": "Its own metals are InGa. This hop was found by the search from another site of its cell, which reached the same start.", "r²SCAN": 0.47, "HSE06": 0.59, "HISS": 0.71, "HSE06, relaxed": 0.6}, {"member": "cell 5, site 159", "note": "Its own metals are GaZn2.", "r²SCAN": 0.5, "HSE06": 0.51, "DD-PBE0": 0.51, "HISS": 0.51, "HSE06, relaxed": 0.52}, {"member": "cell 5, site 74", "note": "Its own metals are InZn2.", "r²SCAN": 0.69, "HSE06": 0.74, "HISS": 0.8, "HSE06, relaxed": 0.74}, {"member": "cell 5, site 80", "note": "Its own metals are InGa.", "r²SCAN": 0.47, "HSE06": 0.59, "HISS": 0.71, "HSE06, relaxed": 0.6}, {"member": "cell 5, site 89", "note": "Its own metals are InZn2.", "r²SCAN": 1.04, "HSE06": 1.01, "DD-PBE0": 1.0, "HISS": 0.91, "HSE06, relaxed": 1.0}, {"member": "cell 5, site 92", "note": "Its own metals are GaZn.", "r²SCAN": 0.45, "HSE06": 0.46, "DD-PBE0": 0.46, "HISS": 0.41, "HSE06, relaxed": 0.47}, {"member": "cell 5, site 96", "note": "Its own metals are In2.", "r²SCAN": 0.85, "DD-PBE0": 0.88}, {"member": "cell 6, site 119", "note": "Its own metals are InGa.", "r²SCAN": 0.37, "HSE06": 0.37, "DD-PBE0": 0.37, "HISS": 0.36, "HSE06, relaxed": 0.37}, {"member": "cell 6, site 131", "note": "Its own metals are GaZn2.", "r²SCAN": 0.69, "HSE06": 0.63, "DD-PBE0": 0.65, "HISS": 0.69, "HSE06, relaxed": 0.64}, {"member": "cell 6, site 132", "note": "Its own metals are GaZn.", "HSE06": 0.31, "HISS": 0.44, "HSE06, relaxed": 0.3}, {"member": "cell 6, site 149", "note": "Its own metals are GaZn2.", "DD-PBE0": 0.74, "HISS": 0.76}, {"member": "cell 6, site 161", "note": "Its own metals are In3.", "r²SCAN": 0.68, "HSE06": 0.69, "DD-PBE0": 0.69, "HISS": 0.74, "HSE06, relaxed": 0.69}, {"member": "cell 6, site 166", "note": "Its own metals are InGaZn.", "DD-PBE0": 0.29, "HISS": 0.36}, {"member": "cell 6, site 73", "note": "Its own metals are In3.", "r²SCAN": 0.68, "HSE06": 0.69, "DD-PBE0": 0.69, "HISS": 0.74, "HSE06, relaxed": 0.69}, {"member": "cell 7, site 105", "note": "Its own metals are InZn2.", "r²SCAN": 0.62, "HSE06": 0.7, "HSE06, relaxed": 0.71}, {"member": "cell 7, site 114", "note": "Its own metals are InGaZn.", "r²SCAN": 1.05, "HSE06": 1.07, "DD-PBE0": 1.07, "HISS": 1.06, "HSE06, relaxed": 1.08}, {"member": "cell 7, site 117", "note": "Its own metals are InZn2.", "HSE06": 0.71, "DD-PBE0": 0.71, "HISS": 0.72, "HSE06, relaxed": 0.72}, {"member": "cell 7, site 124", "note": "Its own metals are InZn2.", "HSE06": 0.71, "DD-PBE0": 0.71, "HISS": 0.72}, {"member": "cell 7, site 126", "note": "Its own metals are InZn2.", "r²SCAN": 0.58, "HSE06": 0.64, "HISS": 0.72, "HSE06, relaxed": 0.63}, {"member": "cell 7, site 140", "note": "Its own metals are InGaZn.", "r²SCAN": 0.6, "HSE06": 0.64, "DD-PBE0": 0.67, "HSE06, relaxed": 0.65}, {"member": "cell 7, site 153", "note": "Its own metals are InGaZn.", "r²SCAN": 0.29, "HSE06": 0.32, "DD-PBE0": 0.35, "HISS": 0.51, "HSE06, relaxed": 0.32}, {"member": "cell 8, site 101", "note": "Its own metals are In2Ga. Its defect led to a lower form of the cell.", "r²SCAN": 0.71, "HSE06": 0.78, "DD-PBE0": 0.81, "HSE06, relaxed": 0.79}, {"member": "cell 8, site 114", "note": "Its own metals are In2.", "r²SCAN": 0.89, "HSE06": 0.9, "DD-PBE0": 0.93, "HISS": 1.06}, {"member": "cell 8, site 121", "note": "Its own metals are GaZn2.", "r²SCAN": 0.67, "HSE06": 0.7, "HISS": 0.86, "HSE06, relaxed": 0.69}, {"member": "cell 8, site 155", "note": "Its own metals are In2Zn.", "r²SCAN": 0.48, "HSE06": 0.59, "DD-PBE0": 0.6, "HISS": 0.65, "HSE06, relaxed": 0.6}, {"member": "cell 8, site 160", "note": "Its own metals are In2.", "r²SCAN": 0.84, "HSE06": 0.82, "HISS": 0.85}, {"member": "cell 8, site 93", "note": "Its own metals are InGa.", "r²SCAN": 0.53, "HSE06": 0.5, "DD-PBE0": 0.5, "HISS": 0.51, "HSE06, relaxed": 0.5}]}, {"quantity": "the barrier of the lowest hop found at charge −1 (H moves among the metals), in eV", "methods_and_checks": ["Plane-wave PAW DFT, in periodic amorphous cells of about 72 metal atoms that a learned potential quenched and r²SCAN relaxed. r²SCAN found the structures, and the hybrids are single points there. DD-PBE0 has 1/ε∞ of exact exchange, and HISS is a double range-separated hybrid. \"HSE06, relaxed\" is no single point, but has each structure converged again in HSE06. At each charge DFT relaxed starting structures about the site, and for a full shell that stayed there a learned potential proposed more. The lowest form at the site was taken, which needn't be the lowest in the cell. Where hops were searched, it then settled, step by step, into any lower minimum that it reaches with its electrons kept, either over less than 0.2 eV or, if that minimum is no hop away, by a way no higher than its lowest hop. Values are for the settled form unless they say otherwise. H was searched throughout one sphere, of radius 3.5 Å about an O, so its forms lie at different places. At +1 it's a hydroxyl. At −1 it was searched as H⁻ on metal, and separately as a hydroxyl beside two electrons that metals trap within 4.2 Å of the H, and a level takes the lower of those in each method unless it says otherwise. That second search mostly began by drawing two metals together as the O between them made way. It had no learned potential, hops or settling, so how fast its form arises is unknown, and charge 0 wasn't started from it. A hop moves an O or H by over 1.5 Å to another site, or changes what an H is bonded to. It keeps any trapped electrons at every minimum and saddle on its way, and in r²SCAN has a barrier back of at least 0.15 eV. Its barrier is r²SCAN's highest saddle over the start, with no zero-point energy or correction for images. Where it has several, those within 0.1 eV of that one were tested too, and some lower ones, as where its prefactor is large. Its rate adds the waiting time over any of them that lengthens the wait by a quarter or more in some method. An untested one may still be the slowest. A rate is along that one way, and counts no time in any minimum but the start. A hop's end may fall further. A single hop may be undone, so these aren't the activation energies of diffusion. A hop is a site's lowest of its sort in r²SCAN, even where the defect would sooner ionise. A site has no value where none of that sort was converged, and may have none where its search suggests a lower one, so those that have one needn't be typical. Nor has it one in a method in which the hop is shallow, with a filled level at its start or a counted saddle over the conduction edge or within 0.3 eV of it. Against the RPA at the same structures, 36 barriers of defects with H were on average 12% lower in r²SCAN, and 7 to 8% in HSE06 and DD-PBE0, while HISS's scattered by 12%. For 24 of bare vacancies, the root mean square difference was 5% in HSE06 and DD-PBE0, 10% in r²SCAN and 14% in HISS. Converged again in cells eight times as large, in r²SCAN at the lower cutoff, 61 barriers moved by 0.10 eV (root mean square; 12% of their mean), and most where the defect rearranges the film widely. Nine more had saddles whose filled level lay over r²SCAN's conduction edge or within 0.3 eV of it, and at least four of those ionised. Even with their electrons kept at the defect, the nine fell by 25% on average (17% in HSE06 at those structures), and two by over 75%. We found no measurement of single hops in a film, or of H⁻'s, so only H⁺'s long-range diffusion was tested. For H⁺ in crystalline In₂O₃, HSE06's diffusivity at 450 °C was 6 times the measured one, within our bar of 30 times, but its activation energy was 44% (0.21 eV) too high, which misses our bar of 25%. In amorphous InGaZnO₄, HSE06's diffusivity (a geometric mean of eight cells) was off from four measured ones by a factor of 12 (from the logarithms' root mean square), within the bar of 30, being about 12 times too low at 100 °C and 19 times too high at 400. Its activation energy was 54% (0.44 eV) over the slope through those four, which misses the bar of 25%, and the other methods' were 46 to 68% over. The search was widened after the first comparison, in which HSE06 had a factor of 14 and 61%. The four are from one study, by way of a later paper's figure, of films rich in H whose ratio we took to be 1:1:1, and don't lie on one line: deuterium's slope up to 200 °C is 0.89 eV, and H's from 300 °C is 1.29. In crystalline ZnO, where we set no bar as measured slopes disagree, HSE06's diffusivity at 300 °C was about 85 times two measured ones, which traps may lower. Models of films' anneals and transistors' drift that were built on like calculations have missed their tests against measurements."], "members": [{"member": "cell 1, site 157", "note": "Its own metals are Zn2. In r²SCAN it would probably ionise first. This hop was found by the search from another site of its cell, which reached the same start.", "HSE06": 1.17, "DD-PBE0": 1.19, "HSE06, relaxed": 1.18}, {"member": "cell 1, site 162", "note": "Its own metals are InZn. Its defect led to a lower form of the cell. In r²SCAN it would probably ionise first.", "r²SCAN": 1.47, "HSE06": 1.57, "DD-PBE0": 1.61, "HISS": 1.77, "HSE06, relaxed": 1.58}, {"member": "cell 1, site 77", "note": "Its own metals are Ga2.", "r²SCAN": 0.71, "HISS": 0.8}, {"member": "cell 1, site 81", "note": "Its own metals are Zn2. In r²SCAN it would probably ionise first.", "HSE06": 1.17, "DD-PBE0": 1.19, "HSE06, relaxed": 1.18}, {"member": "cell 1, site 94", "note": "Its own metals are In2.", "r²SCAN": 0.5, "HSE06": 0.44, "DD-PBE0": 0.44, "HISS": 0.47, "HSE06, relaxed": 0.45}, {"member": "cell 1, site 97", "note": "Its own metals are Zn2.", "HSE06": 0.22, "DD-PBE0": 0.21, "HISS": 0.17, "HSE06, relaxed": 0.24}, {"member": "cell 1, site 98", "note": "Its own metals are Ga.", "r²SCAN": 0.63, "HSE06": 0.65, "DD-PBE0": 0.67, "HISS": 0.77}, {"member": "cell 2, site 100", "note": "Its own metals are In. In r²SCAN it would probably ionise first.", "HSE06": 0.81, "DD-PBE0": 0.84, "HISS": 1.01, "HSE06, relaxed": 0.81}, {"member": "cell 2, site 132", "note": "Its own metals are Zn2.", "r²SCAN": 0.39, "HSE06": 0.45, "DD-PBE0": 0.48, "HISS": 0.62, "HSE06, relaxed": 0.46}, {"member": "cell 2, site 134", "note": "Its own metals are GaZn.", "r²SCAN": 0.79, "HSE06": 0.9, "HISS": 1.0, "HSE06, relaxed": 0.89}, {"member": "cell 2, site 136", "note": "Its own metals are GaZn.", "r²SCAN": 0.34, "HSE06": 0.34, "DD-PBE0": 0.34, "HISS": 0.32}, {"member": "cell 2, site 148", "note": "Its own metals are InZn.", "r²SCAN": 0.82, "HSE06": 0.78, "DD-PBE0": 0.78, "HSE06, relaxed": 0.78}, {"member": "cell 2, site 164", "note": "Its own metals are In2.", "r²SCAN": 0.7, "HSE06": 0.77, "DD-PBE0": 0.78, "HISS": 0.8, "HSE06, relaxed": 0.78}, {"member": "cell 2, site 83", "note": "Its own metals are Zn2.", "r²SCAN": 0.25, "HSE06": 0.29, "DD-PBE0": 0.32, "HISS": 0.43, "HSE06, relaxed": 0.29}, {"member": "cell 2, site 89", "note": "Its own metals are InZn.", "DD-PBE0": 0.98, "HISS": 1.0}, {"member": "cell 3, site 109", "note": "Its own metals are InGaZn.", "r²SCAN": 0.31, "HSE06": 0.23, "DD-PBE0": 0.23, "HISS": 0.19, "HSE06, relaxed": 0.23}, {"member": "cell 3, site 110", "note": "Its own metals are Ga.", "r²SCAN": 0.67, "HISS": 0.85, "HSE06, relaxed": 0.72}, {"member": "cell 3, site 113", "note": "Its own metals are In2.", "r²SCAN": 1.02, "HSE06": 1.13, "DD-PBE0": 1.16, "HISS": 1.29, "HSE06, relaxed": 1.15}, {"member": "cell 3, site 119", "note": "Its own metals are Zn2.", "r²SCAN": 0.76}, {"member": "cell 3, site 145", "note": "Its own metals are GaZn.", "HSE06": 0.36, "DD-PBE0": 0.39}, {"member": "cell 3, site 151", "note": "Its own metals are InZn.", "r²SCAN": 0.36, "HSE06": 0.47, "HISS": 0.6, "HSE06, relaxed": 0.48}, {"member": "cell 3, site 72", "note": "Its own metals are GaZn.", "r²SCAN": 1.32, "HSE06": 1.53, "DD-PBE0": 1.61, "HISS": 2.05}, {"member": "cell 3, site 99", "note": "Its own metals are InZn.", "r²SCAN": 0.85, "HSE06": 0.88, "DD-PBE0": 0.89, "HISS": 1.0}, {"member": "cell 4, site 106", "note": "Its own metals are GaZn.", "r²SCAN": 0.94, "HSE06": 0.84, "DD-PBE0": 0.82, "HISS": 0.8}, {"member": "cell 4, site 122", "note": "Its own metals are InGaZn.", "r²SCAN": 0.74, "HSE06": 0.81, "HISS": 0.88, "HSE06, relaxed": 0.81}, {"member": "cell 4, site 130", "note": "Its own metals are GaZn.", "HSE06": 0.76, "DD-PBE0": 0.79, "HISS": 0.9, "HSE06, relaxed": 0.76}, {"member": "cell 4, site 136", "note": "Its own metals are In2. In r²SCAN it would probably ionise first.", "r²SCAN": 0.9, "HSE06": 0.82, "DD-PBE0": 0.81, "HISS": 0.74, "HSE06, relaxed": 0.84}, {"member": "cell 4, site 162", "note": "Its own metals are In2.", "r²SCAN": 0.88, "HSE06": 0.94, "HISS": 1.11, "HSE06, relaxed": 0.93}, {"member": "cell 4, site 92", "note": "Its own metals are GaZn.", "r²SCAN": 0.4, "HSE06": 0.48, "DD-PBE0": 0.48, "HISS": 0.5, "HSE06, relaxed": 0.48}, {"member": "cell 5, site 102", "note": "Its own metals are GaZn.", "r²SCAN": 0.68, "HSE06": 0.63, "DD-PBE0": 0.64, "HISS": 0.63, "HSE06, relaxed": 0.64}, {"member": "cell 5, site 159", "note": "Its own metals are In2.", "HSE06": 0.42, "DD-PBE0": 0.4, "HSE06, relaxed": 0.43}, {"member": "cell 5, site 74", "note": "Its own metals are GaZn. In r²SCAN it would probably ionise first.", "r²SCAN": 1.08, "HSE06": 1.14, "DD-PBE0": 1.16, "HISS": 1.33, "HSE06, relaxed": 1.14}, {"member": "cell 5, site 80", "note": "Its own metals are In2.", "r²SCAN": 0.72, "HSE06": 0.63, "DD-PBE0": 0.6, "HSE06, relaxed": 0.67}, {"member": "cell 5, site 92", "note": "Its own metals are InGa.", "r²SCAN": 1.26, "HSE06": 1.27, "DD-PBE0": 1.27, "HSE06, relaxed": 1.27}, {"member": "cell 5, site 96", "note": "Its own metals are InZn.", "r²SCAN": 0.39, "HSE06": 0.46, "DD-PBE0": 0.46, "HISS": 0.52, "HSE06, relaxed": 0.48}, {"member": "cell 6, site 119", "note": "Its own metals are InZn.", "r²SCAN": 0.69, "HSE06": 0.72, "HSE06, relaxed": 0.72}, {"member": "cell 6, site 131", "note": "Its own metals are InZn. In r²SCAN it would probably ionise first.", "r²SCAN": 1.41, "HSE06": 1.42, "DD-PBE0": 1.43, "HISS": 1.47, "HSE06, relaxed": 1.42}, {"member": "cell 6, site 132", "note": "Its own metals are InZn2.", "r²SCAN": 0.91, "HSE06": 0.94, "HISS": 1.04, "HSE06, relaxed": 0.94}, {"member": "cell 6, site 149", "note": "Its own metals are Ga.", "r²SCAN": 1.02, "HSE06": 1.07, "DD-PBE0": 1.07, "HISS": 1.08, "HSE06, relaxed": 1.07}, {"member": "cell 6, site 161", "note": "Its own metals are Ga.", "r²SCAN": 0.25, "DD-PBE0": 0.29, "HISS": 0.38}, {"member": "cell 6, site 166", "note": "Its own metals are InGa.", "DD-PBE0": 0.67, "HISS": 0.74}, {"member": "cell 6, site 73", "note": "Its own metals are GaZn.", "r²SCAN": 0.38, "HSE06": 0.37, "DD-PBE0": 0.36, "HSE06, relaxed": 0.37}, {"member": "cell 6, site 92", "note": "Its own metals are GaZn.", "HSE06": 0.57, "DD-PBE0": 0.58, "HISS": 0.57}, {"member": "cell 7, site 105", "note": "Its own metals are In2.", "r²SCAN": 0.63, "HISS": 0.89, "HSE06, relaxed": 0.72}, {"member": "cell 7, site 114", "note": "Its own metals are GaZn.", "HSE06": 0.91, "DD-PBE0": 0.91, "HISS": 0.9, "HSE06, relaxed": 0.91}, {"member": "cell 7, site 117", "note": "Its own metals are GaZn.", "r²SCAN": 0.71, "HSE06": 0.67, "DD-PBE0": 0.67, "HSE06, relaxed": 0.68}, {"member": "cell 7, site 124", "note": "Its own metals are In2.", "HSE06": 1.28, "DD-PBE0": 1.28, "HISS": 1.32, "HSE06, relaxed": 1.27}, {"member": "cell 7, site 140", "note": "Its own metals are InGa.", "DD-PBE0": 0.57, "HISS": 0.65, "HSE06, relaxed": 0.55}, {"member": "cell 7, site 145", "note": "Its own metals are Zn2.", "r²SCAN": 1.11, "HSE06": 0.98, "DD-PBE0": 0.98, "HSE06, relaxed": 0.98}, {"member": "cell 7, site 153", "note": "Its own metals are InZn.", "r²SCAN": 1.14, "HSE06": 0.9, "HISS": 0.7, "HSE06, relaxed": 0.93}, {"member": "cell 8, site 101", "note": "Its own metals are InGa. Its defect led to a lower form of the cell.", "r²SCAN": 0.64, "HSE06": 0.63, "DD-PBE0": 0.64, "HISS": 0.71, "HSE06, relaxed": 0.62}, {"member": "cell 8, site 111", "note": "Its own metals are Zn2.", "r²SCAN": 0.34, "HSE06": 0.32, "DD-PBE0": 0.32, "HISS": 0.29}, {"member": "cell 8, site 114", "note": "Its own metals are InGa. In r²SCAN it would probably ionise first.", "r²SCAN": 0.9, "HSE06": 0.98, "DD-PBE0": 1.0, "HISS": 1.12, "HSE06, relaxed": 0.98}, {"member": "cell 8, site 121", "note": "Its own metals are InZn.", "HSE06": 1.24, "HISS": 1.24, "HSE06, relaxed": 1.24}, {"member": "cell 8, site 126", "note": "Its own metals are GaZn.", "r²SCAN": 0.79, "HSE06": 0.84, "DD-PBE0": 0.85, "HISS": 0.93, "HSE06, relaxed": 0.85}, {"member": "cell 8, site 155", "note": "Its own metals are InZn.", "r²SCAN": 0.81, "HISS": 0.84}, {"member": "cell 8, site 160", "note": "Its own metals are Zn2.", "r²SCAN": 0.79, "HSE06": 0.9, "DD-PBE0": 0.94, "HISS": 1.14, "HSE06, relaxed": 0.9}, {"member": "cell 8, site 93", "note": "Its own metals are InGa.", "r²SCAN": 0.88, "HSE06": 0.85, "DD-PBE0": 0.85, "HISS": 0.91, "HSE06, relaxed": 0.85}]}, {"quantity": "the barrier of the lowest hop found at charge −1 (from H on metal to a hydroxyl), in eV", "methods_and_checks": ["Plane-wave PAW DFT, in periodic amorphous cells of about 72 metal atoms that a learned potential quenched and r²SCAN relaxed. r²SCAN found the structures, and the hybrids are single points there. DD-PBE0 has 1/ε∞ of exact exchange, and HISS is a double range-separated hybrid. \"HSE06, relaxed\" is no single point, but has each structure converged again in HSE06. At each charge DFT relaxed starting structures about the site, and for a full shell that stayed there a learned potential proposed more. The lowest form at the site was taken, which needn't be the lowest in the cell. Where hops were searched, it then settled, step by step, into any lower minimum that it reaches with its electrons kept, either over less than 0.2 eV or, if that minimum is no hop away, by a way no higher than its lowest hop. Values are for the settled form unless they say otherwise. H was searched throughout one sphere, of radius 3.5 Å about an O, so its forms lie at different places. At +1 it's a hydroxyl. At −1 it was searched as H⁻ on metal, and separately as a hydroxyl beside two electrons that metals trap within 4.2 Å of the H, and a level takes the lower of those in each method unless it says otherwise. That second search mostly began by drawing two metals together as the O between them made way. It had no learned potential, hops or settling, so how fast its form arises is unknown, and charge 0 wasn't started from it. A hop moves an O or H by over 1.5 Å to another site, or changes what an H is bonded to. It keeps any trapped electrons at every minimum and saddle on its way, and in r²SCAN has a barrier back of at least 0.15 eV. Its barrier is r²SCAN's highest saddle over the start, with no zero-point energy or correction for images. Where it has several, those within 0.1 eV of that one were tested too, and some lower ones, as where its prefactor is large. Its rate adds the waiting time over any of them that lengthens the wait by a quarter or more in some method. An untested one may still be the slowest. A rate is along that one way, and counts no time in any minimum but the start. A hop's end may fall further. A single hop may be undone, so these aren't the activation energies of diffusion. A hop is a site's lowest of its sort in r²SCAN, even where the defect would sooner ionise. A site has no value where none of that sort was converged, and may have none where its search suggests a lower one, so those that have one needn't be typical. Nor has it one in a method in which the hop is shallow, with a filled level at its start or a counted saddle over the conduction edge or within 0.3 eV of it. Against the RPA at the same structures, 36 barriers of defects with H were on average 12% lower in r²SCAN, and 7 to 8% in HSE06 and DD-PBE0, while HISS's scattered by 12%. For 24 of bare vacancies, the root mean square difference was 5% in HSE06 and DD-PBE0, 10% in r²SCAN and 14% in HISS. Converged again in cells eight times as large, in r²SCAN at the lower cutoff, 61 barriers moved by 0.10 eV (root mean square; 12% of their mean), and most where the defect rearranges the film widely. Nine more had saddles whose filled level lay over r²SCAN's conduction edge or within 0.3 eV of it, and at least four of those ionised. Even with their electrons kept at the defect, the nine fell by 25% on average (17% in HSE06 at those structures), and two by over 75%. We found no measurement of single hops in a film, or of H⁻'s, so only H⁺'s long-range diffusion was tested. For H⁺ in crystalline In₂O₃, HSE06's diffusivity at 450 °C was 6 times the measured one, within our bar of 30 times, but its activation energy was 44% (0.21 eV) too high, which misses our bar of 25%. In amorphous InGaZnO₄, HSE06's diffusivity (a geometric mean of eight cells) was off from four measured ones by a factor of 12 (from the logarithms' root mean square), within the bar of 30, being about 12 times too low at 100 °C and 19 times too high at 400. Its activation energy was 54% (0.44 eV) over the slope through those four, which misses the bar of 25%, and the other methods' were 46 to 68% over. The search was widened after the first comparison, in which HSE06 had a factor of 14 and 61%. The four are from one study, by way of a later paper's figure, of films rich in H whose ratio we took to be 1:1:1, and don't lie on one line: deuterium's slope up to 200 °C is 0.89 eV, and H's from 300 °C is 1.29. In crystalline ZnO, where we set no bar as measured slopes disagree, HSE06's diffusivity at 300 °C was about 85 times two measured ones, which traps may lower. Models of films' anneals and transistors' drift that were built on like calculations have missed their tests against measurements."], "members": [{"member": "cell 1, site 77", "note": "Its own metals are Ga2.", "HSE06": 1.04, "DD-PBE0": 1.03, "HISS": 0.9, "HSE06, relaxed": 1.05}, {"member": "cell 1, site 94", "note": "Its own metals are In2.", "r²SCAN": 0.38, "HSE06": 0.35, "DD-PBE0": 0.34, "HISS": 0.32}, {"member": "cell 2, site 132", "note": "Its own metals are Zn2.", "DD-PBE0": 1.1, "HISS": 1.16}, {"member": "cell 2, site 164", "note": "Its own metals are In2.", "r²SCAN": 0.78, "HSE06": 0.88, "HISS": 1.13, "HSE06, relaxed": 0.88}, {"member": "cell 2, site 89", "note": "Its own metals are InZn.", "HSE06": 1.22, "HISS": 1.27, "HSE06, relaxed": 1.22}, {"member": "cell 3, site 110", "note": "Its own metals are Ga.", "r²SCAN": 1.47, "HSE06": 1.58, "DD-PBE0": 1.65, "HISS": 1.95, "HSE06, relaxed": 1.59}, {"member": "cell 3, site 145", "note": "Its own metals are GaZn.", "r²SCAN": 1.21, "DD-PBE0": 1.34, "HISS": 1.57}, {"member": "cell 4, site 106", "note": "Its own metals are GaZn.", "HSE06": 1.82, "DD-PBE0": 1.87, "HISS": 2.11, "HSE06, relaxed": 1.8}, {"member": "cell 4, site 130", "note": "Its own metals are GaZn.", "r²SCAN": 1.04, "HSE06": 1.18, "DD-PBE0": 1.22, "HISS": 1.41, "HSE06, relaxed": 1.17}, {"member": "cell 4, site 162", "note": "Its own metals are In2.", "r²SCAN": 1.18, "HSE06": 1.22, "DD-PBE0": 1.27, "HISS": 1.5}, {"member": "cell 5, site 74", "note": "Its own metals are GaZn. In r²SCAN it would probably ionise first.", "DD-PBE0": 1.39, "HISS": 1.51}, {"member": "cell 5, site 80", "note": "Its own metals are In2.", "r²SCAN": 0.94, "HSE06": 0.91, "DD-PBE0": 0.93, "HISS": 1.03}, {"member": "cell 5, site 92", "note": "Its own metals are InGa.", "r²SCAN": 0.67, "HSE06": 0.63, "DD-PBE0": 0.64, "HISS": 0.67, "HSE06, relaxed": 0.64}, {"member": "cell 6, site 131", "note": "Its own metals are InZn. In r²SCAN it would probably ionise first.", "HSE06": 1.72, "DD-PBE0": 1.76, "HISS": 1.93, "HSE06, relaxed": 1.7}, {"member": "cell 7, site 105", "note": "Its own metals are In2.", "HSE06": 1.0, "DD-PBE0": 1.04, "HISS": 1.18, "HSE06, relaxed": 1.02}, {"member": "cell 7, site 114", "note": "Its own metals are GaZn.", "HSE06": 1.48, "DD-PBE0": 1.53, "HISS": 1.7, "HSE06, relaxed": 1.48}, {"member": "cell 7, site 124", "note": "Its own metals are In2.", "HSE06": 1.53, "DD-PBE0": 1.57, "HISS": 1.68, "HSE06, relaxed": 1.46}, {"member": "cell 7, site 153", "note": "Its own metals are InZn.", "HSE06": 1.57, "DD-PBE0": 1.63, "HISS": 1.87, "HSE06, relaxed": 1.56}, {"member": "cell 8, site 101", "note": "Its own metals are InGa. Its defect led to a lower form of the cell.", "HSE06": 0.91, "DD-PBE0": 0.94, "HISS": 1.08, "HSE06, relaxed": 0.9}, {"member": "cell 8, site 114", "note": "Its own metals are InGa. In r²SCAN it would probably ionise first.", "HSE06": 2.16, "DD-PBE0": 2.21, "HISS": 2.46, "HSE06, relaxed": 2.15}, {"member": "cell 8, site 121", "note": "Its own metals are InZn.", "HSE06": 1.01, "DD-PBE0": 1.05, "HISS": 1.19, "HSE06, relaxed": 1.02}, {"member": "cell 8, site 93", "note": "Its own metals are InGa.", "r²SCAN": 1.16, "HSE06": 1.03, "DD-PBE0": 1.04, "HISS": 1.08, "HSE06, relaxed": 1.03}]}]}